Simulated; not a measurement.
{"formula": "Sr3MgCoO6", "space_group": "C2/c", "property": "band gap and magnetic moments under pressure", "method": {"name": "r²SCAN+U (U = 2.3 eV on Co), from cells of slightly less and more volume with the shape and atoms relaxed, at 0 K", "program": "dft", "known_error": "In our tests of r²SCAN on nine mostly stiff crystals without moments, the gap's dE/d ln V was on average 1.0 eV from the measured one and its dE/dP 7 meV per GPa, though a soft crystal's error per GPa can be many times that, and those tests say nothing of a magnet's slopes."}, "notes": ["The remaining notes are on the crystal's structure and ground state.", "The crystal's structure is within 0.1 Å of space group R-3c.", "In our tests on oxides, the gap in r²SCAN with a U missed measured ones by 0.5 eV on average, and was about as often too wide as too narrow.", "r²SCAN+U can choose the wrong magnetic order, or give one to a crystal that really has none.", "With a U, an order of the d orbitals can distort a crystal far more than it really does."], "caution": "Some of these results are doubtful; see the notes after them.", "values": {"gap_slope_with_pressure_meV_per_GPa": -15.8, "gap_slope_with_log_volume_eV": 1.95, "least_direct_gap_slope_with_log_volume_eV": null, "log_moment_slope_with_log_volume": 1.2, "hydrostatic_bulk_modulus_GPa": 124}, "structure": {"cell": {"a": 9.005, "b": 9.539, "c": 6.595, "beta": 94.61}, "sites": [["Sr", "4e", 0, 0.1153, 0.25], ["Sr", "8f", 0.1832, 0.4325, 0.3844], ["Mg", "4e", 0, 0.7488, 0.25], ["Co", "4c", 0.25, 0.25, 0], ["O", "8f", 0.0681, 0.3442, 0.038], ["O", "8f", 0.13, 0.0935, 0.9116], ["O", "8f", 0.223, 0.3138, 0.722]], "relaxed_in": "r²SCAN+U (U = 2.3 eV on Co)", "starting_structure": "a guess, made by putting other elements into another crystal's structure, and relaxing or resizing it with learned potentials"}, "ground_state": {"method": "r²SCAN+U", "program": "dft", "energy_above_hull_meV_per_atom": 0, "band_gap_eV": 1.93, "magnetic_order": "ferromagnetic", "kind_of_order_is_decided_in_this_method": false}, "notes_on_the_results": {"notes": ["With 2% less and more volume (steps of 0.02 in ln V), and the shape and atoms relaxed, in the same magnetic order, the pressure changes by +2.58 and −2.36 GPa, which is a bulk modulus of 124 GPa. Each 1% of volume changes a by 0.33%, b by 0.35% and c by 0.32%, and the angles too.", "The r²SCAN+U gap changes by −39 meV when squeezed and by +39 meV when stretched, so dE/d ln V is 1.95 eV and dE/dP is −15.8 meV per GPa.", "The least direct gap changes by −38 meV when squeezed and by +30 meV when stretched. Those make no single slope. The squeezed side alone gives a dE/d ln V of 1.91 eV and the stretched side 1.49, and neither counts as a result.", "The integral of the spin density's size, which is 0.14 μB per atom, changes by −2.30% when squeezed and by +2.49% when stretched, so d ln m/d ln V is 1.20. The net moment doesn't change.", "The remaining notes are on the crystal's structure and ground state.", "The crystal's relaxation began in space group R-3c with 22 atoms in the primitive cell, and didn't keep that symmetry.", "The magnetic order is undecided, since the lowest states are too close to rank with confidence.", "The gap depends on the order: in r²SCAN+U and on the same k-points, another state, with opposed spins and no net moment, has a gap that is 0.15 eV wider."]}, "run_times": {"this_property": ["r²SCAN+U relaxation in a fixed cell, 7 runs (22 atoms, 128 k-points, spin-polarised): from 27 s to 90 s (both of those: 1 step) on 16 vCPUs (AMD EPYC), summing to 7.4 min.", "r²SCAN+U single point with band energies, 3 runs (22 atoms, 128 k-points, spin-polarised): from 41 s to 43 s (both of those: bands at 63 k-points) on 16 vCPUs (AMD EPYC), summing to 2.1 min.", "Together these used 2.5 vCPU-hours."]}}